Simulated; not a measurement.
{"formula": "MgCO3", "space_group": "R-3c", "property": "point defect", "of": {"defect": "interstitial Cu"}, "method": {"name": "r²SCAN supercell at one k-point, searched from several starting structures in PBEsol, relaxed in VASP, given its energies by single points in our DFT code, corrected for its size, and set against HSE06's band edges", "program": "VASP 6.6.1 for the supercells' structures, with our DFT code for their energies, our DFT code for the band edges and the permittivity, our DFT code for the search for higher spins, and pydefect 0.10.1 for the correction", "known_error": "Twenty-nine levels of Ti to Cu, nearly all in tetrahedral semiconductors, were 0.2 eV from measured ones on average, but both in gaps of over 3.5 eV were 0.8 too high; formation energies were 0.5 eV off for Schottky and Frenkel pairs, nearly all in halides, and a like calculation of neutral oxygen vacancies was 0.8 eV off. All those tests but the oxygen vacancies' had VASP's energies for the supercells, and not our DFT code's. For those energies the cells weren't relaxed again in our DFT code, which would usually change the energies only slightly. A capture's relaxation and emission peak are more sensitive to that."}, "notes": ["Charges from +3 to −1 were calculated, in a supercell of 110 atoms whose images lie 10.3 Å apart. There, at one mean-value k-point, away from Γ, VASP relaxed twelve defect structures with PBEsol, and then, with r²SCAN, the best at each charge that the defect held. A relaxation stops, often at its first step in the second functional, once it is predicted to gain under 4 meV more in the first or 8 meV in the second, and that gain is counted. One that runs out of steps may have up to 50 meV left. The size correction (after Kumagai and Oba) uses a static permittivity of 5.5 to 7.1 by axis.", "Where Cu has a partly filled d or f shell, its levels are less sure, since r²SCAN misplaces such a shell.", "The remaining notes are on the crystal's structure and ground state.", "The gap in r²SCAN is typically 20 to 30% too narrow, by our tests."], "caution": "Some of these results are doubtful; see the notes after them.", "values": {"host_band_gap_eV": 7.16, "stable_charges": [2, 1, 0, -1], "further_charges_may_be_stable": true, "transition_levels": [{"charges": "+2/+1", "above_valence_band_eV": 1.28, "below_conduction_band_eV": 5.88}, {"charges": "+1/0", "above_valence_band_eV": 5.42, "below_conduction_band_eV": 1.74}, {"charges": "0/-1", "above_valence_band_eV": 5.72, "below_conduction_band_eV": 1.44}], "formation_energy_with_fermi_level_at_valence_band_top_eV": {"+2": -0.61, "+1": 0.67, "0": 6.09, "-1": 11.81}, "formation_energy_with_fermi_level_in_mid_gap_eV": 4.25, "growth_for_these_energies": {"favours_the_defect": "most", "chemical_potentials_from_elements_at_0_K_eV": {"Cu": 0.0}, "in_equilibrium_with": ["elemental Cu"]}, "unpaired_electrons": {"+2": 1, "+1": 0, "0": 1, "-1": 0}, "capture_of_a_carrier": {"charge_before": 0, "captures": "hole", "zero_phonon_line_eV": 5.43, "relaxation_energy_eV": 1.75, "mean_phonon_energy_meV": 95, "huang_rhys_factor": 18.4, "classical_barrier_to_nonradiative_capture_eV": 1.93, "emission_peak_if_radiative_eV": 3.68, "emission_width_at_300_K_eV": 0.98}}, "structure": {"cell": {"a": 4.636, "c": 14.949}, "sites": [["Mg", "6b", 0, 0, 0], ["C", "6a", 0, 0, 0.25], ["O", "18e", 0.277, 0, 0.25]], "relaxed_in": "r²SCAN", "starting_structure": "a measured one from the Crystallography Open Database"}, "ground_state": {"method": "r²SCAN", "program": "our DFT code", "energy_above_hull_meV_per_atom": 0, "magnetic_order": "none"}, "notes_on_the_results": {"notes": ["Aligned by the mean electrostatic potential, HSE06's valence-band top lies 0.94 eV below r²SCAN's, and its conduction-band bottom 0.44 eV above r²SCAN's, whose gap is 5.78 eV with the supercell's settings. Unless it is said below, a deep level stays put while those edges move, so its depth changes by that edge's shift.", "The formation energies and levels are from single points in our DFT code with r²SCAN, at the same k-point, on the structures that VASP relaxed: the perfect cell's and the defect's at charges of +3, +2, +1, 0 and −1. The elements' energies are our DFT code's too, as the chemical potentials are. The structures, the spins, the orbitals that decide which states count and the relaxation that follows a capture are VASP's. So are r²SCAN's own gap and band edges above, and the energy by which the perfect crystal traps a carrier, which therefore compares only roughly with the energies here.", "At a charge of +1, it has 3 O at 1.91 Å and 1 C at 2.17 Å. At a charge of 0, with one unpaired electron and 52% of the atoms' spin on one C and one Cu, it has 3 O at 1.93 Å, 1 C at 1.94 Å and 1 Mg at 2.30 Å. At a charge of +2, with one unpaired electron and 57% of the atoms' spin on one Cu, it has 3 O at 1.81 to 1.96 Å, and one Mg atom has moved 0.9 Å away from it. At a charge of −1, it has 2 C at 1.81 to 2.36 Å, 1 O at 1.84 Å and 2 Mg at 2.42 Å, and one O atom has moved 0.8 Å away from it.", "Where a closed shell's last filled and first empty orbitals lay close in energy and were at least partly localised, our DFT code relaxed it in r²SCAN both without spin and as a triplet. For the charge of +3, where they lay 0.10 eV apart, the triplet puts a hole into the valence band, and so isn't counted as a state of the defect; its total energy is 0.08 eV lower than the closed shell's. With the true, wider gap the defect might hold such a triplet, so the spin at +3 is unsure in r²SCAN. No state with opposed spins and no net moment was sought.", "At a charge of 0 the defect can capture a hole from the valence-band top, which frees 5.43 eV. The atoms then move, by 1.8 amu^½ Å in mass-weighted distance, and give 1.75 eV to phonons, so the emission peaks at 3.68 eV. Of that relaxation, 0.43 eV is the correction for the cell's size, mostly for the ions' polarisation beyond it. The motion and its forces are only those within the cell. By the forces that set off that motion, the phonons' mean energy is 95 meV, and so the Huang–Rhys factor is 18. That makes the band 0.96 eV wide at half its height in the cold, and 0.98 eV at 300 K. The two states' parabolas cross 1.9 eV up, which is the classical barrier to capture without light. Any error in HSE06's gap passes into these energies. Stiff modes rule the phonons' mean energy, so the Huang–Rhys factor is a lower bound. This isn't the light of a transition within Cu's own d or f shells, which wasn't calculated. The hole is taken from its band's edge, though by this method it first traps itself in this crystal, by 0.87 eV, which would lower the zero-phonon line by as much. In our tests in GaN, this method's emission peaks were 0.15 to 0.9 eV too low.", "This method gives each carrier all of its band edge's move from r²SCAN to HSE06, or none of it, though a carrier may really take a part. Carriers that several atoms near the defect share are given none, which may leave the calculated state too low at a charge of +3 and +2. So the energy at a charge of +3 turns on that, and isn't settled.", "These numbers aren't settled, and are only for information. With the Fermi level at the valence-band top, the formation energy came out at −0.26 eV at a charge of +3.", "With the Fermi level less than 0.31 eV above the valence-band top its energy is below zero, so it would form until it had pushed the Fermi level back.", "By this method, the last electron at a charge of −1 is bound hardly more deeply, if at all, than one that traps itself in the perfect crystal, which gains 1.32 eV with its self-interaction avoided. So it may belong or pass to the host, and that charge may not be stable. Each charge's spin was chosen at a k-point that splits degenerate levels, and in PBEsol unless another came close there or a triplet was run as above, so a higher one may be the true one. Only its likeliest places were calculated, so a lower one may have been missed. Only the nearest neighbours are listed, so longer bonds may be left out. HSE06 often makes so wide a gap too narrow, by a few tenths of an eV or, in the widest, by over 2 eV, so levels may lie further from one edge or both than is given, and one just inside the true gap may be missed. The edges' error also passes into the formation energies of charged states, and of those with a shallow or localised carrier.", "The remaining notes are on the crystal's structure and ground state.", "Learned potentials relaxed some other structures of this formula and put them higher, and DFT didn't calculate them, so one may still be lower."]}, "run_times": {"this_property": ["Our DFT code, r²SCAN single point, 7 runs: from 6 s (10 atoms, 100 k-points) to 1.8 min (111 atoms, 1 k-point, spin-polarised, charged cell) on 4 vCPUs, summing to 7.6 min.", "Our DFT code, HSE06 single point with band energies (10 atoms, 4×4×4 k-mesh, bands at 4 k-points): 15 s on 16 vCPUs (AMD EPYC).", "Our DFT code, r²SCAN single point with band energies (10 atoms, 200 k-points, bands at 4 k-points): 4 s on 4 vCPUs (AMD EPYC).", "Our DFT code, r²SCAN DFPT Γ-point phonons, permittivity and Born charges with their ground state (10 atoms, 100 k-points, further k-points of its own for the field's response): 9 s on 16 vCPUs (AMD EPYC).", "pydefect, finite-size charge corrections, 17 runs: 2 to 3 s each on 4 vCPUs (AMD EPYC), summing to 49 s.", "Our DFT code, r²SCAN relaxation of a supercell's atoms, to compare its spins, 2 runs (111 atoms, 1 k-point): 85 s (3 steps) and 9.3 min (spin-polarised, 6 steps) on 4 vCPUs (Intel Xeon).", "Its runs, timed or not, include those on the perfect crystal, and any on an element, but not those behind its hull of competing phases."]}}